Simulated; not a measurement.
{"material": "amorphous Sn₆₈Zn₃₂ oxide", "nominal_atomic_percent": {"O": 62.69, "Sn": 25.37, "Zn": 11.94}, "how_its_cells_were_made": "The learned potential PET-MAD-S 1.6 cooled 6 melts of about 100 atoms (starting temperature 3300 to 3600 K) at 76 to 220 K/ps, with its pressure corrected to DFT's, to 45% of their starting temperature, and then to 300 K in a few ps. VASP, in r²SCAN+rVV10 without spin, then relaxed each glass's atoms and volume at 0 K. Springs kept the hot anions from pairing. So fast a quench leaves more disorder than a real glass has, and the composition may really crystallise or unmix.", "cell": "Number 4 of 6. One cell's values scatter about the glass's.", "atoms_in_the_cell": {"O": 64, "Sn": 26, "Zn": 12}, "structure": {"method": "A learned potential's quench, last relaxed in r²SCAN+rVV10 by our DFT code.", "cubic_cell_side_angstrom": 10.893, "positions_angstrom": {"O": [[3.44, 9.38, 9.34], [5.24, 1.35, 4.77], [8.31, 0.42, 2.55], [0.98, 3.13, 1.53], [9.04, 3.78, 8.02], [0.76, 4.54, 6.08], [4.54, 2.94, 2.45], [2.27, 2.51, 8.73], [2.64, 5.44, 7.85], [6.31, 1.43, 7.5], [5.21, 9.75, 0.33], [9.63, 6.75, 1.18], [5.0, 7.33, 7.76], [7.87, 10.47, 10.67], [0.62, 10.32, 8.12], [0.27, 2.06, 6.73], [1.39, 7.11, 10.14], [2.3, 7.93, 1.67], [3.05, 5.44, 2.24], [10.76, 10.64, 5.2], [0.85, 6.26, 3.41], [5.38, 4.16, 8.72], [8.3, 8.42, 7.28], [6.25, 4.88, 0.97], [8.72, 3.24, 1.19], [6.44, 4.85, 6.55], [2.42, 2.78, 4.13], [7.57, 6.14, 2.92], [3.5, 0.15, 2.26], [6.63, 7.14, 5.3], [10.56, 2.04, 10.02], [3.94, 3.52, 6.41], [6.31, 9.72, 8.58], [1.87, 8.2, 7.48], [10.36, 2.56, 4.27], [4.68, 1.09, 9.41], [0.03, 4.62, 10.29], [7.17, 7.69, 10.02], [7.85, 10.71, 5.11], [1.7, 10.21, 0.2], [4.77, 7.32, 3.02], [5.14, 4.95, 4.23], [10.51, 6.37, 7.96], [8.99, 5.29, 5.35], [2.92, 4.42, 10.58], [7.37, 2.64, 9.7], [8.09, 2.56, 6.02], [7.17, 3.27, 3.57], [4.84, 9.68, 6.03], [5.89, 9.9, 3.31], [1.12, 0.75, 2.94], [6.18, 1.31, 0.87], [10.7, 9.21, 2.63], [4.57, 6.84, 10.75], [10.86, 7.63, 5.57], [2.84, 0.53, 5.62], [10.15, 8.52, 9.81], [8.49, 5.47, 10.11], [3.0, 6.72, 5.5], [7.24, 8.35, 1.65], [8.7, 0.26, 8.45], [2.9, 1.82, 0.28], [8.69, 8.33, 3.98], [2.62, 9.13, 3.99]], "Sn": [[9.89, 3.57, 6.05], [1.37, 3.12, 10.41], [6.68, 0.74, 9.47], [4.55, 5.35, 7.3], [6.71, 3.05, 1.63], [1.06, 1.37, 4.95], [8.37, 9.18, 9.12], [3.65, 0.0, 10.77], [1.39, 9.01, 9.37], [4.37, 3.16, 4.5], [7.61, 6.48, 0.77], [9.18, 3.52, 10.09], [6.59, 7.97, 3.52], [10.32, 6.48, 9.96], [1.69, 9.8, 2.22], [9.35, 10.24, 3.86], [7.04, 3.35, 7.74], [2.6, 2.15, 2.22], [5.23, 8.3, 9.64], [7.11, 5.15, 4.65], [10.16, 7.27, 3.09], [2.79, 6.27, 0.42], [6.83, 10.35, 1.5], [1.24, 6.4, 6.67], [2.77, 7.05, 3.51], [4.16, 10.49, 4.23]], "Zn": [[3.59, 8.34, 6.64], [7.24, 1.52, 4.38], [4.58, 0.76, 6.83], [8.14, 0.61, 6.73], [6.44, 8.55, 6.69], [10.18, 2.88, 2.41], [4.97, 5.45, 2.29], [4.05, 3.04, 9.5], [10.65, 1.06, 8.39], [9.22, 6.94, 6.51], [0.45, 9.31, 6.46], [2.03, 3.53, 7.18]]}}, "density": {"method": "The volume that VASP's r²SCAN+rVV10 gave after the learned potential's quench.", "known_error": "It was 4% from the measured density (root mean square) in 45 oxide glasses and dense films.", "g_per_cm3": 6.29}, "thermal_conductivity": {"method": "Calculated by the harmonic theory of Allen and Feldman, in r²SCAN+rVV10 without spin, by our plane-wave PAW DFT code. That relaxed the cell's atoms again at its volume, to 0.003 eV/Å, and found its force constants by perturbation theory, at 500 eV and Γ. They were interpolated to 4×4×4 wavevectors, with the long-ranged forces of the Born charges. A mode's diffusivity sums its couplings to the others by the heat flux, and we gave that sum's delta function a Gaussian's standard deviation of 1.1 meV, which is four spacings of the lower half of the modes. The modes have Bose–Einstein statistics, and the structure is frozen at every temperature. Anharmonicity, the long free paths of sound waves, any electrons' heat and a film's interfaces are left out.", "known_error": "It usually reads low, and it failed its check on films. For about 55 bulk oxide glasses at room temperature, it gave a median 0.8 of the measured value, and 0.65 to 1.1 for eight in ten. About a quarter of those were measured as diffusivities, which we multiplied by our own heat capacities. For 19 oxide and nitride films the median was 0.8 too, but that range was 0.5 to 1.6, and it predicted the changes between one laboratory's films no better than assuming none. In–Zn and In–Ga–Zn oxides read 0.45 to 0.75, and no oxide of Hf or Zr could be checked. Other temperatures are nearly unchecked, and the cold values can be much lower still, as Si₃N₄'s was at 100 K.", "at_300_k_w_per_m_k": 0.754, "along_x_y_and_z_at_300_k_w_per_m_k": [0.751, 0.726, 0.786], "by_temperature_w_per_m_k": {"100 K": 0.408, "150 K": 0.541, "200 K": 0.637, "250 K": 0.706, "300 K": 0.754, "400 K": 0.814, "500 K": 0.847, "600 K": 0.867}}, "dielectric_response": {"method": "Perturbation theory in r²SCAN+rVV10 by our DFT code, on a shifted 2×2×2 mesh, with the ions' part from the harmonic modes at Γ. One soft mode can dominate that part in a cell.", "known_error": "These weren't themselves checked against measurements. In 356 oxide cells both constants were a median 2% above those of a method in VASP, whose static constant erred by about 25% against measured oxides. That one was 1.6 to 1.8 times too high for five of nine films with much La or Zr, and only 0.4 to 0.6 of the four highest measured constants, those of Nb₂O₅, SrTa₂O₆, LaLuO₃ and a bismuth borate.", "electronic_dielectric_constant": 4.21, "static_dielectric_constant": 14.0, "mean_born_charges_e": {"O": -2.05, "Sn": 4.05, "Zn": 2.18}}, "notes_on_the_results": {"remarks": ["1 of the 6 melts showed Bragg peaks at first, and ended amorphous only when cooled again, faster."]}, "run_times": ["r²SCAN+rVV10 relaxation, perturbation theory with a field and Allen–Feldman sums in our DFT code (102 atoms): 690 s on 16 vCPUs (AMD EPYC)."]}